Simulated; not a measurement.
{"formula": "Bi4MgO9", "space_group": "P2/c", "property": "lattice thermal conductivity", "of": {"temperature_K": 300}, "method": {"name": "the phonons' Boltzmann equation with three-phonon, four-phonon and isotope scattering, and wave-like tunnelling between branches, on forces from r²SCAN", "program": "The DFT code, phono3py 4.13 and FourPhonon 1.3, with our own scripts for the force constants", "known_error": "In our tests near 300 K, some in PBEsol, crystals that were too anharmonic for this method or had imaginary modes came out at 0.3 to 4 times the measured value."}, "notes": ["The crystal is taken as perfectly ordered, and any mixing of its elements on one kind of site, as in a solid solution, would usually lower the conductivity, and greatly if their masses differ widely.", "An element's sites are numbered in the order in which the structure lists them.", "Wavevectors q are in the reciprocal axes of the conventional cell.", "The vibrations are calculated without spin–orbit coupling, which can shift them with such heavy atoms.", "The remaining notes are on the crystal's structure and ground state.", "The gap in r²SCAN is typically 20 to 30% too narrow, by our tests."], "caution": "Some of these results are doubtful; see the notes after them.", "structure": {"cell": {"a": 8.258, "b": 5.659, "c": 11.153, "beta": 130.19}, "sites": [["Bi", "4g", 0.2007, 0.1928, 0.0534], ["Bi", "4g", 0.3741, 0.2682, 0.8515], ["Mg", "2e", 0, 0.2687, 0.25], ["O", "2f", 0.5, 0.0618, 0.25], ["O", "4g", 0.1282, 0.1391, 0.6141], ["O", "4g", 0.1875, 0.3842, 0.2022], ["O", "4g", 0.2405, 0.0095, 0.4132], ["O", "4g", 0.2566, 0.4631, 0.9566]], "relaxed_in": "r²SCAN", "starting_structure": "a calculated one from the Materials Project"}, "values": {"conductivity_W_per_m_K": null}, "ground_state": {"method": "r²SCAN", "program": "dft", "energy_above_hull_meV_per_atom": 68, "magnetic_order": "none"}, "notes_on_the_results": {"notes": ["The conductivity isn't settled, since at 300 K the calculated widths of its phonons are on average 10.3% of their frequencies, and we trust this perturbation theory only up to 8%. Without four-phonon scattering, whose calculated rates are unsure once they are so high, the mean width would be 6.7%. The fitted force constants give no imaginary phonon.", "The solution itself came to 0.95 W/(m K), as a mean over directions. That and the figures below may be far off, and count as no values. In our tests, crystals that were too anharmonic mostly came out at 0.4 to 0.9 times their measured conductivities, but CuI at 4 times. The force constants were fitted to the forces in 70 randomly displaced supercells, with Born charges found by perturbation theory with r²SCAN.", "By direction, the solution came to 0.94 W/(m K) along a, 0.95 along b and 0.99 along c, and its principal values are 0.92, 0.95 and 0.99. The lowest lies 2° from the normal to b and c.", "The heat capacity is 2.38 MJ/(m³ K). In displacements as large as classical thermal motion's, the cubic forces are 16% of the harmonic ones. The strongest bonds set that figure, which says little of a loosely held atom. Over all the modes, most of which carry little heat, the phonons' widths are on average 10.3% of their frequencies, and would be 6.7% without four-phonon scattering. Four-phonon collisions make 26% of the scattering of those that carry the heat.", "Half of the heat is carried by phonons below 42 cm⁻¹, and nine tenths below 434, in a spectrum that reaches 667. Half is carried by free paths of over 2.1 nm, in modes that hold 1.0% of the heat capacity. Half is carried by phonons that are faster than 1.9 km/s, and half by those that live longer than 1.4 ps. These medians follow whichever modes still carry the heat, so more scattering can raise them.", "By frequency, in steps of 100 cm⁻¹ from zero, the shares of the heat are 68, 8, 8, 5, 6 and 4%, with 2% above 600. By branch, counted from the lowest at each wavevector, the first 6 carry 14, 25, 15, 2, 3 and 1%, and the other 78 together 41%.", "These are the 8 modes with the largest shares of the heat on this mesh of 225 wavevectors, each with its number of equivalent wavevectors, its frequency, speed and lifetime, and their joint share: branch 2 at q = (1/5, 0, −1/5), ×2, 18 cm⁻¹, 2.5 km/s, 27 ps, 7.5%; branch 1 at q = (1/5, 0, −1/5), ×2, 18 cm⁻¹, 2.2 km/s, 26 ps, 5.6%; branch 3 at q = (1/5, 1/9, −1/5), ×4, 41 cm⁻¹, 3.4 km/s, 5.7 ps, 4.7%; branch 2 at q = (0, 1/9, 0), ×2, 16 cm⁻¹, 2.4 km/s, 20 ps, 3.8%; branch 3 at q = (1/5, 0, −1/5), ×2, 32 cm⁻¹, 4.0 km/s, 5.1 ps, 3.7%; branch 3 at q = (0, 1/9, 0), ×2, 27 cm⁻¹, 4.0 km/s, 4.4 ps, 2.3%; branch 2 at q = (0, 2/9, 1/5), ×4, 34 cm⁻¹, 2.0 km/s, 7.2 ps, 1.6%; branch 2 at q = (0, 1/9, 1/5), ×4, 23 cm⁻¹, 2.2 km/s, 4.3 ps, 1.4%. The modes nearest Γ also stand for the longer waves that the mesh misses, so their shares, and those of the lowest frequencies, depend on the mesh. The four-phonon rates are sampled at random, so the lifetime and share of a mode that is scattered mostly that way can be far off.", "It would be 19% higher without four-phonon scattering, the same with one isotope of each element, and the same by relaxation times, which treat every collision as resisting the flow. Tunnelling between modes gives 56% of it, or 0.53 W/(m K), which is left out of the shares of the heat above. Our own correction for the longest sound waves, which phono3py's mesh samples poorly, gives 7% of the conductivity. In grains of 100 nm, whose walls scatter every phonon, it is 0.90 W/(m K), or 95% as much. That includes 0.53 W/(m K) of tunnelling, which was calculated again with the walls' scattering added to the modes' widths. Of the heat in those grains, tunnelling aside, half is carried below 55 cm⁻¹ and nine tenths below 452, and the lowest three branches carry 48%. With tunnelling, the conductivity within such a grain is 0.85 W/(m K) along a, 0.91 along b and 0.93 along c. Tunnelling isn't calculated again for the mean values without four-phonon scattering and with one isotope of each element, but is held at 0.53 W/(m K).", "By the fitted force constants, the lowest optical mode at Γ is 54 cm⁻¹, with 76% of its kinetic energy on Bi (70% on Bi2) and 23% on O; and the lowest mode of the waves that double the cell, at q = (1/2, 1/2, 0), is 30 cm⁻¹, with 80% of its kinetic energy on Bi (63% on Bi2 and 17% on Bi1) and 18% on O. Under 40 cm⁻¹ the fit can be off by tens of cm⁻¹, and can hide a weak instability. A mode can be low because its atoms are heavy, so these shares needn't show which atom is held most loosely.", "At 300 K its phonons are strongly damped. Heat then also shifts their frequencies, which is left out, and can change the value by a third or more.", "A separate calculation of its harmonic spectrum, by frozen waves, found no imaginary mode at its own wavevectors."]}, "run_times": {"this_property": ["Drawing of randomly displaced supercells: 5 s on 4 vCPUs (AMD EPYC).", "r²SCAN single point, 72 runs: from 29 s (112 atoms, 3 k-points) to 11 min (140 atoms, 2×2×2 k-mesh) on 4 vCPUs, summing to 2.1 h.", "r²SCAN single point (84 atoms, 18 k-points): 4 s on one H100 GPU.", "r²SCAN single point (84 atoms, 18 k-points): 58 s on 16 vCPUs (AMD EPYC).", "r²SCAN DFPT permittivity and Born charges with their ground state (28 atoms, 48 k-points, further k-points of its own for the field's response): 4 s on one H100 GPU.", "phono3py and FourPhonon, phonon Boltzmann transport with three-phonon scattering and randomly sampled four-phonon processes, after a fit of force constants to given forces (28 atoms, 225 three-phonon q-points): 8.8 min on 16 vCPUs (Intel Xeon).", "Together these used 11 vCPU-hours and 8 s of an H100."]}}